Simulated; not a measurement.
{"formula": "CaHBr", "space_group": "P4/nmm", "property": "orbital make-up of the electronic states", "method": {"name": "r²SCAN+rVV10, with Löwdin's projections of the states", "program": "our DFT code", "known_error": "In our tests on 61 crystals, our DFT code and VASP agreed within 0.05 eV on a centre and 1 point on a share nine times in ten, but another choice of orbitals often changes a share by 10 to 60% of itself, and typically moves a centre by 0.1 eV, or by 0.3 for an early metal's d and 0.7 for a metal's p."}, "notes": ["Our DFT code projects the states on free atoms' orbitals, made orthogonal by Löwdin's method, and our own script averages over energy, so counts and shares are approximate.", "A shell's centre is the mean energy of the middle 80% of its filled states, over all its element's atoms, and its marks are the means around their 10% and 90% points. Its count includes its share of the bonds, so a formally empty shell has one too.", "Energies are from the valence-band top, and states are counted down to −12 eV, or −17 for Br 4p. A shell may have gaps between its marks, so its centre is a mean and needn't be a level. Weight in a distant band can pull a mark far out, and the centre too.", "The shares of the highest filled and the lowest empty state are means over any states that are degenerate with them. Those within 0.3 eV can differ, since a flatter band nearby can outweigh that state.", "The rest of the states lies in shells that aren't named, such as most elements' outer s, or in no orbital, as between the atoms. Most metals' empty p shells aren't projected on, so their neighbours' counts and shares take in part of that weight.", "The empty d shell of Ca is projected on for the shares, and not for the counts.", "The d shell of Ca is wide enough to take in part of the neighbours' states, so its weight in the filled states can be too high.", "These states are calculated without spin–orbit coupling, which would split Br 4p.", "The remaining notes are on the crystal's structure and ground state.", "The gap in r²SCAN+rVV10 is typically 20 to 30% too narrow, by our tests."], "structure": {"origin_choice": 2, "cell": {"a": 3.834, "c": 7.868}, "sites": [["Ca", "2c", 0.25, 0.25, 0.1638], ["H", "2a", 0.75, 0.25, 0], ["Br", "2c", 0.25, 0.25, 0.6699]], "relaxed_in": "r²SCAN+rVV10", "starting_structure": "a measured one from the Crystallography Open Database"}, "values": {"filled_shells": {"H 1s": {"electrons_per_atom": 1.7, "centre_eV": -1.14, "lower_mark_eV": -3.2, "upper_mark_eV": -0.3}, "Br 4p": {"electrons_per_atom": 5.7, "centre_eV": -1.84, "lower_mark_eV": -3.1, "upper_mark_eV": -0.7}}, "shares_within_0.3_eV_of_the_valence_band_top_percent": {"H 1s": 42, "Br 4p": 35, "Ca 3d": 22, "the rest": 1}, "shares_within_0.3_eV_of_the_conduction_band_bottom_percent": {"Ca 3d": 85, "Br 4p": 2, "the rest": 13}, "shares_of_the_highest_filled_state_percent": {"Br 4p": 74, "H 1s": 23, "Ca 3d": 1, "the rest": 2}, "shares_of_the_lowest_empty_state_percent": {"Ca 3d": 92, "the rest": 8}}, "ground_state": {"method": "r²SCAN+rVV10", "program": "our DFT code", "energy_above_hull_meV_per_atom": 0, "magnetic_order": "none"}, "run_times": {"this_property": ["Our DFT code, r²SCAN+rVV10 single point with density of states, 2 runs (6 atoms, 196 k-points, 1,575-point k-mesh for the density of states): 5 s each on 16 vCPUs (AMD EPYC).", "Of these, the runs added for the analysis of the shells (methods run: r²SCAN+rVV10) used 80 vCPU-seconds.", "Of these, the runs added for the analysis of the band edges (methods run: r²SCAN+rVV10) used 80 vCPU-seconds.", "A calculation may also rest on runs that weren't added for it."]}}